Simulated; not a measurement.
{"formula": "Cu6SnWSe8", "space_group": "F-43m", "property": "point defect", "of": {"defect": "W vacancy"}, "method": {"name": "HSE06 supercell at one k-point, with the atoms held where r²SCAN left them after a search in PBEsol, and corrected for its size", "program": "VASP 6.6.1, with our DFT code for the band gap and the permittivities, and pydefect 0.10.1 for the correction"}, "notes": ["Charges from +2 to −6 were calculated, in a supercell of 64 atoms whose images lie 11.3 Å apart. There, at one mean-value k-point, away from Γ, VASP relaxed 48 defect structures with PBEsol, and then, with r²SCAN, the best at each charge that the defect held. A relaxation stops, often at its first step in the second functional, once it is predicted to gain under 4 meV more in the first or 8 meV in the second, and that gain is counted. One that runs out of steps may have up to 50 meV left. The size correction (after Kumagai and Oba) uses a static permittivity of 9.5, from our DFT code's perturbation theory with r²SCAN. That functional gives this crystal a direct gap of only 0.38 eV, so the permittivity is a rough one, from a coarse k-mesh that avoids the points of high symmetry.", "At a charge of −4 or above, the vacancy's holes can bond the anions around it in many ways. So further starting structures brought those anions together, or moved one towards the empty site. The most promising new structures, if any, were also relaxed in r²SCAN, and count where it finds them clearly lower. A still lower one isn't ruled out.", "The remaining notes are on the crystal's structure and ground state.", "r²SCAN puts Cu's and Ag's filled d levels too high, so such a compound's gap is typically 0.6 to 1.1 eV too narrow, and can close."], "caution": "The crystal's structure or ground state is in some doubt; see the notes after the results.", "values": {"host_band_gap_eV": 1.05, "stable_charges": [0, -1], "transition_levels": [{"charges": "0/-1", "above_valence_band_eV": 0.44, "below_conduction_band_eV": 0.62}]}, "structure": {"cell": {"a": 11.293}, "sites": [["Cu", "24f", 0.2468, 0, 0], ["Sn", "4c", 0.25, 0.25, 0.25], ["W", "4a", 0, 0, 0], ["Se", "16e", 0.3816, 0.3816, 0.3816], ["Se", "16e", 0.8775, 0.8775, 0.8775]], "relaxed_in": "r²SCAN", "starting_structure": "a calculated one from the Open Quantum Materials Database"}, "ground_state": {"method": "r²SCAN", "program": "our DFT code", "energy_above_hull_meV_per_atom": 0, "magnetic_order": "none"}, "notes_on_the_results": {"notes": ["VASP then ran HSE06 on four of the defect's structures and on the perfect cell, with the atoms held. Those are the states that were stable in r²SCAN or might become so, and the hybrid hasn't tested any other charge. The valence-band top is the perfect cell's highest level, moved by r²SCAN's step from its k-point to the true top, and the gap of 1.1 eV is HSE06's by our DFT code. These values leave out spin–orbit coupling, which narrows the ground state's gap by 0.03 eV.", "As the Fermi level rises through the gap, the defect's charge goes from 0 to −1. (0/−1) lies 0.44 eV above the valence-band top and 0.62 eV below the conduction-band bottom. No positive state was found to be stable in the gap (though the crossing (+1/0) lies only 0.02 eV inside the valence band).", "Counting from the valence-band top, the study from r²SCAN's energies, in the same gap, has (0/−1) at 0.88 eV.", "At a charge of −1, with one unpaired electron and 66% of the atoms' spin on one Se and three Cu, its 4 nearest Se (at first 2.40 Å away) move about 0.05 Å inwards, and its 6 nearest Cu (at first 2.79 Å away) move about 0.1 Å inwards. At a charge of 0, its 4 nearest Se (at first 2.40 Å away) move about 0.1 Å inwards, and its 6 nearest Cu (at first 2.79 Å away) move about 0.1 Å inwards.", "The remaining notes are on the crystal's structure and ground state.", "The ground state's band edges weren't searched for again with spin–orbit coupling, so its gap with that may be too wide."], "on_the_method": {"known_error": "This sort of defect wasn't checked systematically, but donors' levels deeper than 0.1 eV were 0.3 eV from measured ones on average, and anion vacancies' 0.5 eV."}}, "run_times": {"this_property": ["Our DFT code, r²SCAN single point (16 atoms, 3×3×3 k-mesh): 7 s on 4 vCPUs (AMD EPYC).", "Our DFT code, HSE06 single point (16 atoms, 4×4×4 k-mesh): 77 s on 16 vCPUs (AMD EPYC).", "Our DFT code, r²SCAN single point with band energies (16 atoms, 4×4×4 k-mesh, bands at 4 k-points): 15 s on 4 vCPUs (AMD EPYC).", "Our DFT code, r²SCAN DFPT permittivity and Born charges with their ground state (16 atoms, 3×3×3 k-mesh): 2.1 min on 16 vCPUs (AMD EPYC).", "Our DFT code, r²SCAN DFPT Γ-point phonons with their ground state (16 atoms, 3×3×3 k-mesh): 19 min on 16 vCPUs (AMD EPYC).", "pydefect, finite-size charge corrections, 68 runs: 2 to 4 s each on 4 vCPUs (AMD EPYC), summing to 3.0 min.", "Its runs, timed or not, include those on the perfect crystal, and the semilocal search for the defect's structures."]}}